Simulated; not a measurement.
{"formula": "Y2Sc3Sn2", "space_group": "C2/m", "property": "plasma frequency and Fermi velocity", "method": {"name": "r²SCAN", "program": "The DFT code and BoltzTraP2 26.3.1", "known_error": "In our tests on 28 metals, its plasma frequencies missed the measured ones by 13% in the median and were mostly too high, most of all in the magnets Fe and FeSn, at 1.7 and 2.6 times the measured."}, "notes": ["BoltzTraP2 interpolated the bands from 427 irreducible k-points. The sums over the Fermi surface are at 300 K, without spin–orbit coupling. The plasma frequency is Drude's, unscreened. All electrons are taken to have one mean free path λ, which isn't calculated. Correlations that make electrons heavier are left out.", "These are the figures of the magnetic order that is given, and can change much with that order.", "The remaining notes are on the crystal's structure and ground state.", "r²SCAN can give a metal moments that are too large, or that the real one lacks, and can choose the wrong order."], "structure": {"cell": {"a": 11.553, "b": 4.282, "c": 8.181, "beta": 111.9}, "sites": [["Y", "4i", 0.363, 0, 0.2129], ["Sc", "2a", 0, 0, 0], ["Sc", "4i", 0.1228, 0, 0.4397], ["Sn", "4i", 0.3383, 0, 0.7913]], "relaxed_in": "r²SCAN", "starting_structure": "a calculated one from the Alexandria database"}, "values": {"plasma_frequency_eV": 1.43, "rms_fermi_velocity_1e5_m_per_s": 1.83, "resistivity_times_mean_free_path_1e-16_ohm_m2": 46.8, "lowest_plasma_frequency_eV": 0.67, "highest_plasma_frequency_eV": 2.16, "resistivity_times_mean_free_path_along_best_axis_1e-16_ohm_m2": 21.4, "resistivity_times_mean_free_path_along_worst_axis_1e-16_ohm_m2": 179}, "ground_state": {"method": "r²SCAN", "program": "dft", "energy_above_hull_meV_per_atom": 87, "magnetic_order": "antiferromagnetic"}, "notes_on_the_results": {"notes": ["The plasma frequency is 2.16 eV along b, 1.02 at 21° from [101] and 0.67 along [10−1], with a root mean square of 1.43. On their own k-mesh, these sums have 0.63 states per eV and atom at the Fermi level.", "The resistivity times λ is 21.4 × 10⁻¹⁶ Ω m² along b, 85.7 at 16° from [101] and 179 at 5° from [10−1], with a harmonic mean of 46.8."]}, "run_times": {"this_property": ["r²SCAN single point with band energies, 5 runs (14 atoms, 288 k-points, spin-polarised): from 56 s (bands at 163 k-points) to 3.4 min (bands at 427 k-points) on 16 vCPUs, summing to 10 min.", "BoltzTraP2, band interpolation and Boltzmann transport, 3 runs (14 atoms, 18 bands): from 5 s (64 irreducible k-points) to 5 s (427 irreducible k-points) on 4 vCPUs (AMD EPYC), summing to 15 s.", "Together these used 2.7 vCPU-hours."]}}